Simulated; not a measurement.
{"formula": "K2PbMgO4", "space_group": "P2/m", "property": "relaxed structure and formation energy", "method": {"name": "r²SCAN", "program": "dft", "known_error": "On oxides and halides in our tests, it missed measured formation enthalpies by 0.07 eV per atom and volumes by 1% on average. Its competing phases and elements may have used any of our builds. Put on one zero, their energies agreed within 0.13 meV per atom in nine of ten, but about one magnetic run in fifty ended in another state."}, "notes": ["A learned potential took the relaxation's first steps, and DFT finished it. No distortion of lower symmetry was looked for, except any that an order of spins or orbitals brings, so the crystal may be unstable against one.", "The values with spin–orbit coupling rest on a further run, with no atom moved. All the others leave it out. In our tests on four compounds of Pb, formation energies lay 0.12 eV per atom below measured enthalpies on average without the coupling, and 0.03 below with it.", "The hull is built from a list of measured and predicted phases of these elements, in the same method. Most of those were relaxed by a learned potential and then loosely by DFT, which in a few left the potential's cell as it was.", "Without spin–orbit coupling, which lowers free atoms of Tl, Pb, Bi and Po, the cohesive energy is too high.", "A label such as K1 counts that element's sites, in the structure's order.", "The formation energy is relative to bcc K, fcc Pb, hcp Mg and O₂ molecules.", "Our list of phases has no other structure of this formula, so none was compared.", "The gap in r²SCAN is typically 20 to 30% too narrow, by our tests."], "values": {"formation_energy_eV_per_atom": -1.757, "energy_above_hull_meV_per_atom": 37, "cohesive_energy_eV_per_atom": 3.96, "band_gap_eV": 1.98, "gap_is_direct": false, "least_direct_gap_eV": 2.23, "density_g_per_cm3": 5.45, "volume_Å3_per_atom": 14.22, "magnetic_order": "none", "formation_energy_with_spin_orbit_eV_per_atom": -1.728, "band_gap_with_spin_orbit_eV": 1.99, "least_direct_gap_with_spin_orbit_eV": 2.25, "dimensions_of_bonding": 3, "is_polar": false, "nearest_neighbours_Å": {"Pb–O": 2.14, "Mg–O": 2.15, "K–O": 2.68}, "neighbours": {"K1": "6 O (4 at 2.68 and 2 at 2.70 Å)", "K2": "6 O (2 at 2.68 and 4 at 2.73 Å)", "Mg": "6 O (2 at 2.15 and 4 at 2.22 Å) [MgO₆ octahedron, angles 82 to 98°]", "Pb": "6 O (2 at 2.14 and 4 at 2.26 Å) [PbO₆ octahedron, angles 84 to 96°]", "O1": "1 Pb at 2.14 Å, 2 Mg at 2.22 Å and 3 K (1 at 2.70 and 2 at 2.73 Å)", "O2": "1 Mg at 2.15 Å, 2 Pb at 2.26 Å and 3 K at 2.68 Å"}, "shortest_distances_of_other_pairs_Å": {"K–K": 3.25, "Mg–Pb": 3.25, "Mg–Mg": 3.33, "Pb–Pb": 3.33, "K–Mg": 3.59, "K–Pb": 3.59}, "lowest_mixture_of_other_formulas": [{"formula": "K2PbO3", "space_group": "P6_3/mcm", "share_of_atoms": 0.75, "formation_energy_eV_per_atom": -1.402, "structure_is_from": "the Materials Project"}, {"formula": "MgO", "space_group": "Fm-3m", "share_of_atoms": 0.25, "formation_energy_eV_per_atom": -2.973, "structure_is_from": "the Materials Project"}], "energy_above_that_mixture_meV_per_atom": 37}, "structure": {"cell": {"a": 5.589, "b": 3.334, "c": 6.368, "beta": 106.54}, "sites": [["K", "1a", 0, 0, 0], ["K", "1e", 0.5, 0.5, 0], ["Mg", "1f", 0, 0.5, 0.5], ["Pb", "1g", 0.5, 0, 0.5], ["O", "2m", 0.2299, 0, 0.6802], ["O", "2n", 0.2617, 0.5, 0.31]], "relaxed_in": "r²SCAN", "before_relaxation": {"source": "a guess, made by putting other elements into a known structure and scaling its cell", "space_group": "P2/m", "cell": {"a": 5.807, "b": 3.392, "c": 6.335, "beta": 107.74}, "sites": [["K", "1a", 0, 0, 0], ["K", "1e", 0.5, 0.5, 0], ["Mg", "1f", 0, 0.5, 0.5], ["Pb", "1g", 0.5, 0, 0.5], ["O", "2m", 0.2526, 0, 0.6876], ["O", "2n", 0.2779, 0.5, 0.3023]]}}, "notes_on_the_results": {"notes": ["Through its 6 O, Mg shares edges with 2 Mg and 4 Pb. Through its 6 O, Pb shares edges with 4 Mg and 2 Pb. That count leaves out K.", "No moments survive from a start with parallel spins.", "The band gap is indirect, from the zone-boundary point k = (0.5, 0.5, 0) to Γ. The least direct gap lies at Γ. Here k is in the reciprocal axes of the conventional cell."]}, "run_times": {"relaxation_and_ground_state": ["The learned potential PET-MAD, first guess at the structure, which DFT may not use (8 atoms): 13 s on 4 vCPUs (AMD EPYC).", "r²SCAN single point, 3 runs (8 atoms): from 7 s (50 k-points) to 16 s (336 k-points) on 4 vCPUs, summing to 31 s.", "r²SCAN relaxation (8 atoms, 80 k-points, 5 steps): 22 s on 4 vCPUs (Intel Xeon).", "r²SCAN single point with band energies, 3 runs (8 atoms, 80 k-points): from 5 s (bands at 10 k-points) to 17 s (bands at 165 k-points) on 4 vCPUs, summing to 37 s.", "r²SCAN+SOC single point with band energies (8 atoms, 50 k-points, bands at 13 k-points): 14 s on 4 vCPUs (Intel Xeon).", "Together these used 7.8 vCPU-minutes."]}}